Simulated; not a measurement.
{"formula": "Ag3AuTe2", "space_group": "I4_132", "property": "large polarons", "method": {"name": "r²SCAN, by Fröhlich's model and Feynman's solution of it, from the band masses, the Born charges and the vibrations at Γ", "program": "dft", "known_error": "In our tests on six simple semiconductors and halides, the electrons' coupling lay within 20% of the value that follows from measurements in five (listed by Devreese, arXiv:cond-mat/0004497) and was half of it in CuCl (whose measured phonon we took from memory), and holes, edges of d or f bands and compounds of Pb, Bi or Po weren't tested."}, "notes": ["Spin–orbit coupling is left out. Where an edge is made of the levels of Au or Te, other than s levels, it can change that carrier's mass severalfold, and the other values change with the mass.", "Masses are in electron masses, at the polar phonons' energy from each band edge, and α is the Fröhlich coupling. The model leaves out short-range forces, which can trap a carrier whatever its α.", "Here k is in the reciprocal vectors of the cell that is given.", "The remaining notes are on the crystal's structure and ground state.", "The ground state's band edges weren't searched for again with spin–orbit coupling, so its gap with that may be too wide. The ground state's two gaps alone don't show whether spin–orbit coupling has inverted the bands.", "r²SCAN puts Cu's and Ag's filled d levels too high, so such a compound's gap is typically 0.6 to 1.1 eV too narrow, and can close."], "caution": "Some of these results are doubtful; see the notes after them.", "values": {"electron_frohlich_coupling": null, "electron_polaron_binding_meV": null, "electron_polaron_mass_m_e": null, "hole_frohlich_coupling": null, "hole_polaron_binding_meV": null, "hole_polaron_mass_m_e": null, "mean_longitudinal_polar_phonon_meV": null}, "structure": {"cell": {"a": 10.468}, "sites": [["Ag", "24f", 0.3569, 0, 0.25], ["Au", "8a", 0.125, 0.125, 0.125], ["Te", "16e", 0.2705, 0.2705, 0.2705]], "relaxed_in": "r²SCAN", "starting_structure": "a measured one from the Crystallography Open Database"}, "ground_state": {"method": "r²SCAN", "program": "dft", "energy_above_hull_meV_per_atom": 1, "magnetic_order": "none"}, "notes_on_the_results": {"notes": ["A polar vibration is so soft that the coupling depends on small errors in the forces. The lowest polar one lies at 24 cm⁻¹, and its kinetic energy is 49% Te and 48% Ag. Adding (2.5 meV)² to the square of each vibration's energy changes the coupling by more than our limit of 8%.", "ε∞ is 15.58 and ε₀ is 28.4, and 1/ε∞ − 1/ε₀, as a mean over directions, is 0.0289. The longitudinal polar modes that screen most lie between 3 and 14 meV. One mean stands for them only roughly. Of all this, only ε∞ counts as a value.", "Electrons, at Γ: the conductivity mass is 0.28, and α uses ⟨√m⟩² = 0.28, over 2 bands. Summed over the polar modes, α is 0.60, and with a mean phonon of 9 meV the length √(ħ/2mω) is 38.3 Å. The polaron is bound by 5.7 meV, and its mass is 0.31. None of these numbers for the electrons counts as a value, since they rest on that soft vibration.", "Holes, at N: the conductivity mass is 0.73, and α uses ⟨√m⟩² = 0.86. Summed over the polar modes, α is 1.06, and with a mean phonon of 9 meV the length √(ħ/2mω) is 21.7 Å. The polaron is bound by 10.1 meV, and its mass is 0.93. With the band's anisotropy, the coupling is taken to add to the polaron's mass as α = 1.31 would in a round band. By direction and band, the masses run from about 0.47 to 3.3 or more, so one mass stands for them only roughly. None of these numbers for the holes counts as a value, since they rest on that soft vibration, and since in r²SCAN another valley at a point near k = (0.69, 0.31, 0.31), or a flat stretch of the band, lies within 0.05 eV of their edge, and the model leaves that out.", "With so narrow a calculated gap, ε∞ and a light band's mass can be far off, and the polarons' values with them.", "The remaining notes are on the crystal's structure and ground state.", "Learned potentials relaxed some other structures of this formula and put them higher, and DFT didn't calculate them, so one may still be lower."]}, "run_times": {"this_property": ["r²SCAN DFPT Γ-point phonons, permittivity and Born charges with their ground state (24 atoms, 4×4×4 k-mesh, 7×7×7 k-mesh for the density and further k-points of its own for the field's response): 2.7 min on 16 vCPUs (AMD EPYC).", "r²SCAN DFPT Γ-point phonons with their ground state (24 atoms, 7×7×7 k-mesh): 17 min on 16 vCPUs (Intel Xeon).", "r²SCAN single point with band energies, 4 runs (24 atoms, 4×4×4 k-mesh): from 17 s (bands at 12 k-points) to 57 s (bands at 49 k-points) on 16 vCPUs, summing to 2.3 min.", "Together these used 5.8 vCPU-hours."]}}